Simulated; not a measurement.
{"formula": "MnCo2ZnC", "space_group": "P4/mmm", "property": "plasma frequency and Fermi velocity", "method": {"name": "r²SCAN", "program": "The DFT code and BoltzTraP2 26.3.1", "known_error": "In our tests on 28 metals, its plasma frequencies missed the measured ones by 13% in the median and were mostly too high, most of all in the magnets Fe and FeSn, at 1.7 and 2.6 times the measured."}, "notes": ["BoltzTraP2 interpolated the bands from 330 irreducible k-points. The sums over the Fermi surface are at 300 K, without spin–orbit coupling. The plasma frequency is Drude's, unscreened. All electrons are taken to have one mean free path λ, which isn't calculated. Correlations that make electrons heavier are left out.", "These are the figures of the magnetic order that is given, and can change much with that order.", "The remaining notes are on the crystal's structure and ground state.", "r²SCAN puts the magnetic metals Cr, Fe and Co too low in energy beside many of their compounds, so one that has been made can seem unstable, most of all where that element is among its competing phases.", "r²SCAN can give a metal moments that are too large, or that the real one lacks, and can choose the wrong order."], "values": {"plasma_frequency_eV": 4.2, "rms_fermi_velocity_1e5_m_per_s": 3.39, "resistivity_times_mean_free_path_1e-16_ohm_m2": 10.7, "lowest_plasma_frequency_eV": 3.29, "highest_plasma_frequency_eV": 5.61, "resistivity_times_mean_free_path_along_best_axis_1e-16_ohm_m2": 5.27, "resistivity_times_mean_free_path_along_worst_axis_1e-16_ohm_m2": 21.9, "spin_polarisation_of_current_percent": 10}, "structure": {"cell": {"a": 3.76, "c": 3.91}, "sites": [["Mn", "1a", 0, 0, 0], ["Co", "2e", 0, 0.5, 0.5], ["Zn", "1c", 0.5, 0.5, 0], ["C", "1b", 0, 0, 0.5]], "relaxed_in": "r²SCAN", "starting_structure": "a calculated one from the Alexandria database"}, "ground_state": {"method": "r²SCAN", "program": "dft", "energy_above_hull_meV_per_atom": 131, "magnetic_order": "ferromagnetic"}, "notes_on_the_results": {"notes": ["The plasma frequency is 3.29 eV in the ab plane and 5.61 along c, with a root mean square of 4.20.", "The resistivity times λ is 21.9 × 10⁻¹⁶ Ω m² in the ab plane and 5.27 along c, with a harmonic mean of 10.7.", "The mean plasma frequency is 3.11 eV for the majority spin and 2.83 eV for the minority spin, which add in squares. In these sums the two spins have 0.15 and 0.50 states per eV and atom, with root-mean-square velocities of 5.20 and 2.60 × 10⁵ m/s. With one relaxation time, the current's spin polarisation is 10%, in favour of the majority spin."]}, "run_times": {"this_property": ["r²SCAN single point with band energies (5 atoms, 1,600 k-points, bands at 135 k-points, spin-polarised): 19 s on 4 vCPUs (AMD EPYC).", "r²SCAN single point with band energies, 2 runs (5 atoms, 1,600 k-points, spin-polarised): 10 s (bands at 330 k-points) and 12 s (bands at 320 k-points) on 16 vCPUs (AMD EPYC).", "BoltzTraP2, band interpolation and Boltzmann transport, 2 runs (5 atoms, 7 bands): 9 s (135 irreducible k-points) and 10 s (330 irreducible k-points) on 4 vCPUs (AMD EPYC).", "Together these used 8.4 vCPU-minutes."]}}